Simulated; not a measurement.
{"formula": "W2Cr3Si", "space_group": "R-3m", "property": "orbital make-up of the electronic states", "method": {"name": "r²SCAN, with Löwdin's projections of the states", "program": "our DFT code", "known_error": "In our tests on 61 crystals, our DFT code and VASP agreed within 0.05 eV on a centre and 1 point on a share nine times in ten, but another choice of orbitals often changes a share by 10 to 60% of itself, and typically moves a centre by 0.1 eV, or by 0.3 for an early metal's d and 0.7 for a metal's p."}, "notes": ["Our DFT code projects the states on free atoms' orbitals, made orthogonal by Löwdin's method, and our own script averages over energy, so counts and shares are approximate.", "A shell's centre is the mean energy of the middle 80% of its filled states, over all its element's atoms, and its marks are the means around their 10% and 90% points. Its count includes its share of the bonds, so a formally empty shell has one too.", "Energies are from the Fermi level, and states are counted down to −17 eV. A shell may have gaps between its marks, so its centre is a mean and needn't be a level. Weight in a distant band can pull a mark far out, and the centre too.", "Densities of states are of both spins, and are converged to about 5%, except beside narrow peaks and in dips. Those at the Fermi level are averaged over about 0.1 eV, so beside a steep edge they take in its tail.", "The rest of the states lies in shells that aren't named, such as most elements' outer s, or in no orbital, as between the atoms. Most metals' empty p shells aren't projected on, so their neighbours' counts and shares take in part of that weight.", "These states are calculated without spin–orbit coupling, which would split W 5d.", "The remaining notes are on the crystal's structure and ground state.", "r²SCAN puts the magnetic metals Cr, Fe and Co too low in energy beside many of their compounds, so one that has been made can seem unstable, most of all where that element is among its competing phases."], "caution": "The crystal's structure or ground state is in some doubt; see the notes after the results.", "values": {"filled_shells": {"W 5d": {"electrons_per_atom": 5.0, "centre_eV": -3.0, "lower_mark_eV": -5.5, "upper_mark_eV": -1.0}, "Cr 3d": {"electrons_per_atom": 5.2, "centre_eV": -2.61, "lower_mark_eV": -4.9, "upper_mark_eV": -0.8}, "Si 3p": {"electrons_per_atom": 2.9, "centre_eV": -4.84, "lower_mark_eV": -6.9, "upper_mark_eV": -2.1}}, "states_at_the_fermi_level_per_eV_per_atom": 0.81, "mean_states_per_eV_per_atom_in_ranges_from_the_fermi_level": {"−1.5 to 0 eV": 0.62, "−0.3 to 0 eV": 0.63, "0 to 0.3 eV": 0.96, "0 to 1.5 eV": 1.16}, "shares_at_the_fermi_level_percent": {"Cr 3d": 61, "W 5d": 31, "Si 3p": 2, "the rest": 5}, "states_at_the_fermi_level_per_eV_per_atom_of_its_element": {"W 5d": 0.76, "Cr 3d": 0.98, "Si 3p": 0.12}}, "structure": {"cell": {"a": 4.722, "c": 11.994}, "sites": [["W", "6c", 0, 0, 0.3765], ["Cr", "9d", 0.5, 0, 0.5], ["Si", "3a", 0, 0, 0]], "relaxed_in": "r²SCAN", "starting_structure": "a calculated one from the Alexandria database"}, "ground_state": {"method": "r²SCAN", "program": "our DFT code", "energy_above_hull_meV_per_atom": 80, "magnetic_order": "ferrimagnetic", "kind_of_order_is_decided_in_this_method": false}, "notes_on_the_results": {"notes": ["Within 1.5 eV of the Fermi level the density of states, per eV and atom and averaged over about 0.1 eV, is highest (1.34) at +0.45 eV. Within 1.5 eV of the Fermi level it is lowest (0.32) at −0.65 eV.", "The remaining notes are on the crystal's structure and ground state.", "The magnetic order is undecided, since the lowest states are too close to rank with confidence. DFT often gives a metal weak moments that the real one lacks, so this one's may not be real."]}, "run_times": {"this_property": ["Our DFT code, r²SCAN single point with density of states (12 atoms, 405 k-points, 2,601-point k-mesh for the density of states, spin-polarised): 5.1 min on 16 vCPUs (Intel Xeon)."]}}